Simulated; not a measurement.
{"formula": "Mg2CdZnS4", "space_group": "I-42m", "property": "point defect", "of": {"defect": "F on S's site"}, "method": {"name": "r²SCAN supercell at one k-point, searched from several starting structures in PBEsol, corrected for its size, and set against HSE06's band edges", "program": "VASP 6.6.1, with our DFT code for the band edges and the permittivity, and pydefect 0.10.1 for the correction", "known_error": "Twenty donors' levels were 0.15 eV from measured ones on average, but the seven deeper than 0.1 eV were 0.4 off and the worst 1.4; formation energies were 0.5 eV off for Schottky and Frenkel pairs, nearly all in halides, and a like calculation of neutral oxygen vacancies was 0.8 eV off."}, "notes": ["Charges from +1 to −1 were calculated, in a supercell of 48 atoms whose images lie 10.6 Å apart. There, at one mean-value k-point, away from Γ, VASP relaxed twelve defect structures with PBEsol, and then, with r²SCAN, the best at each charge that the defect held. A relaxation stops, often at its first step in the second functional, once it is predicted to gain under 4 meV more in the first or 8 meV in the second, and that gain is counted. One that runs out of steps may have up to 50 meV left. The size correction (after Kumagai and Oba) uses a static permittivity of 7.4 to 7.5 by axis.", "The remaining notes are on the crystal's structure and ground state.", "The gap in r²SCAN is typically 20 to 30% too narrow, by our tests."], "caution": "Some of these results are doubtful; see the notes after them.", "structure": {"cell": {"a": 5.669, "c": 11.184}, "sites": [["Mg", "4d", 0, 0.5, 0.25], ["Cd", "2a", 0, 0, 0], ["Zn", "2b", 0, 0, 0.5], ["S", "8i", 0.2348, 0.2348, 0.3748]], "relaxed_in": "r²SCAN", "starting_structure": "a calculated one from the Alexandria database"}, "values": {"host_band_gap_eV": 3.46, "stable_charges": null, "transition_levels": [{"charges": "+1/0", "above_valence_band_eV": null, "below_conduction_band_eV": null}, {"charges": "0/-1", "above_valence_band_eV": null, "below_conduction_band_eV": null}], "formation_energy_with_fermi_level_at_valence_band_top_eV": {"+1": -0.76, "0": null, "-1": 4.68}, "formation_energy_with_fermi_level_in_mid_gap_eV": null, "growth_for_these_energies": {"favours_the_defect": "most", "chemical_potentials_from_elements_at_0_K_eV": {"F": -4.89, "S": -1.62}, "in_equilibrium_with": ["the phases into which the crystal would decompose, in its place", "elemental Cd", "solid CdS from the Materials Project", "solid MgS from the Materials Project", "solid MgF₂ from the Materials Project"]}, "unpaired_electrons": {"+1": 0, "0": 1, "-1": 0}}, "ground_state": {"method": "r²SCAN", "program": "our DFT code", "energy_above_hull_meV_per_atom": 22, "magnetic_order": "none"}, "notes_on_the_results": {"notes": ["Aligned by the mean electrostatic potential, HSE06's valence-band top lies 0.44 eV below r²SCAN's, and its conduction-band bottom 0.11 eV above r²SCAN's, whose gap is 2.91 eV with the supercell's settings. Unless it is said below, a deep level stays put while those edges move, so its depth changes by that edge's shift.", "The charges' crossing (+1/−1) lies 2.72 eV above the valence-band top.", "At a charge of +1, it has 2 Mg at 1.92 Å, where S had 1 Zn at 2.35 Å, 2 Mg at 2.45 Å and 1 Cd at 2.55 Å (of which 1 Cd is now 3.56 Å away and 1 Zn is now 3.47 Å away), and lies 0.7 Å off the site. At a charge of −1, it has 2 Mg at 1.89 Å, where S had 1 Zn at 2.35 Å, 2 Mg at 2.45 Å and 1 Cd at 2.55 Å (of which 1 Cd is now 3.16 Å away and 1 Zn is now 3.22 Å away), and lies 1.5 Å off the site, and one Cd atom has moved 0.8 Å towards the defect's site. At a charge of 0 the defect has the localised electron. 46% of its orbital is on one Cd, with 30% in all on three S nearby. The Cd's 3 bonds to S, of 2.46 Å, lengthen by between 0.17 and 0.20 Å. The Cd moves 0.82 Å relative to those neighbours.", "These energies put the crystal 22 meV per atom above its competing phases of other formulas, which is within the functional's error, so it is taken as level with them, which narrows the chemical potentials' range or fixes them.", "The following capture's numbers are only for information, and aren't settled, since the energy of one of its two charges isn't. At a charge of 0 the defect can capture a hole from the valence-band top, which frees 2.54 eV. The atoms then move, by 8.8 amu^½ Å in mass-weighted distance, and give 1.03 eV to phonons, so the emission peaks at 1.51 eV. Of that relaxation, 0.17 eV is the correction for the cell's size, mostly for the ions' polarisation beyond it. The motion and its forces are only those within the cell. By the forces that set off that motion, the phonons' mean energy is 24 meV, and so the Huang–Rhys factor is 42. That makes the band 0.37 eV wide at half its height in the cold, and 0.56 eV at 300 K. The two states' parabolas cross 0.55 eV up, which is the classical barrier to capture without light. Any error in HSE06's gap passes into these energies.", "At a charge of 0 the electron is loosely trapped. In our tests such ones came out up to 1.1 eV deeper than in HSE06, so that charge's energy and levels aren't settled. That charge may be the lowest in mid-gap, so the energy there isn't settled.", "These numbers aren't settled, and are only for information. The charges that came out stable are +1, 0 and −1. With the Fermi level at the valence-band top, the formation energy came out at 1.79 eV at a charge of 0. A localised carrier's energy is from an orbital of the distorted cell without it, and moves with its band edge from r²SCAN to HSE06. Counted from the valence-band top, the runs put the level (+1/0) at 2.54 eV and the level (0/−1) at 2.89 eV. In mid-gap the formation energy came out at 0.97 eV.", "F₂ is taken as no richer than at 1000 K and 1 bar, and all else is at 0 K. With the Fermi level less than 0.76 eV above the valence-band top its energy is below zero, so it would form until it had pushed the Fermi level back.", "Only the nearest neighbours are listed, so longer bonds may be left out. HSE06 often makes so wide a gap too narrow, by a few tenths of an eV or, in the widest, by over 2 eV, so levels may lie further from one edge or both than is given, and one just inside the true gap may be missed. The edges' error also passes into the formation energies of charged states, and of those with a shallow or localised carrier."]}, "run_times": {"this_property": ["Our DFT code, r²SCAN single point (8 atoms, 75 k-points): 8 s on 4 vCPUs (AMD EPYC).", "Our DFT code, HSE06 single point (8 atoms, 75 k-points): 28 s on 16 vCPUs (AMD EPYC).", "Our DFT code, r²SCAN single point with band energies (8 atoms, 5×5×5 k-mesh, bands at 4 k-points): 10 s on 4 vCPUs (AMD EPYC).", "Our DFT code, r²SCAN DFPT Γ-point phonons, permittivity and Born charges with their ground state (8 atoms, 75 k-points, further k-points of its own for the field's response): 15 s on 16 vCPUs (AMD EPYC).", "pydefect, finite-size charge corrections, 14 runs: 2 to 4 s each on 4 vCPUs (Intel Xeon), summing to 34 s.", "Its runs, timed or not, include those on the perfect crystal, and any on an element, but not those behind its hull of competing phases."]}}